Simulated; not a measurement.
{"formula": "Zr3PtAl3Si2", "space_group": "P-62m", "property": "optical response and colour of a metal", "method": {"name": "r²SCAN", "program": "dft", "known_error": "In our tests on 21 metals, its reflectance near 633 nm missed the measured one by 4 percentage points in the median, but by 19 to 28 in copper, TiN and AuAl₂, and in an earlier test by 38 in VN."}, "notes": ["The spectrum is that of independent particles, without local fields or spin–orbit coupling. The free electrons' damping isn't calculated, but taken as 0.1 eV. The transitions between bands are smeared by 0.1 eV, and their lifetimes, which would smooth peaks and dips, are left out.", "A reflectance is a flat surface's at normal incidence, and the colour is that of its mirror reflection in daylight. They and ε are means over polarisations. The film is free-standing and has that mean ε, and the sunlight is AM1.5G. The sphere is far smaller than the wavelength, and a value for a range is a mean over photon energy. The dip is the lowest clear local minimum from 390 to 750 nm, and its place is only rough.", "These are the figures of the magnetic order that is given, and can change much with that order. The plasma energy and colour can be far off if the moments are false.", "The lowest plasmon is taken as the first energy at which ε₁ rises through zero with an ε₂ under 2, or under 5 if that zero is sharp. The strongest peak of energy loss can lie far higher. Over 8 eV ε₁ often grazes zero, so the plasmon can be many eV wide, and another zero could have counted. Its energy hasn't been tested against measurement."], "caution": "The crystal's structure or ground state is in some doubt; see the notes after the results.", "structure": {"cell": {"a": 6.743, "c": 3.898}, "sites": [["Zr", "3f", 0.4157, 0, 0], ["Pt", "1a", 0, 0, 0], ["Al", "3g", 0.753, 0, 0.5], ["Si", "2d", "1/3", "2/3", 0.5]], "relaxed_in": "r²SCAN", "starting_structure": "a calculated one from the Alexandria database"}, "values": {"unscreened_plasma_energy_of_free_electrons_eV": 3.17, "least_unscreened_plasma_energy_over_polarisations_eV": 2.56, "polarisation_of_plasmon_and_onset": "across c", "lowest_plasmon_eV": 17.48, "interband_onset_eV": null, "reflectance_percent": {"450 nm": 45, "550 nm": 56, "633 nm": 54, "650 nm": 54}, "permittivity_at_633_nm": {"ε1": 5.9, "ε2": 25}, "dip_in_reflectance": {"wavelength_nm": 460, "reflectance_percent": 44}, "interband_ε2": {"0.5 eV": 42, "0.75 eV": 36, "1 eV": 32, "1.25 eV": 26, "1.5 eV": 24, "2 eV": 25, "3 eV": 19, "5 eV": 12}, "colour_CIELAB": {"L*": 78, "a*": -1, "b*": 8, "C*": 8}, "sunlight_absorbed_by_an_opaque_piece_percent": 46, "daylight_through_a_10_nm_film_percent": 21, "width_of_hyperbolic_range_eV": 0.0, "absorption_of_a_small_sphere_in_water_um2_per_um3": {"400 to 700 nm": 12, "700 to 1350 nm": 4.6}, "mean_interband_ε2_from_800_to_2500_nm": 31}, "ground_state": {"method": "r²SCAN", "program": "dft", "energy_above_hull_meV_per_atom": 87, "magnetic_order": "ferromagnetic"}, "notes_on_the_results": {"notes": ["The free electrons' plasma energy is 3.17 eV (3.4 across c and 2.6 along c). The plasmon is given for light polarised across c, where the crystal conducts best. That polarisation's ε₁ first rises through zero at 1.03 eV, but with an ε₂ of 33 that is too damped to count as a plasmon. The lowest zero that is sharp, or has little loss, is the plasmon at 17.48 eV.", "Up to 8 eV, the mean ε₂ of the transitions between bands has a local peak of 21 at 3.2 eV. For light polarised across c, the ε₂ of the transitions between bands is already over 1 at 0.3 eV, the lowest energy that is looked at, so no onset is given. A clear window, in which it stays under 1 just above the plasmon, is looked for only where the plasmon lies under 5 eV.", "At 633 nm, depending on the polarisation, it reflects 57% across c and 48% along c, a contrast of 9 points.", "Between 0.5 and 5 eV, a small sphere of it in water absorbs with its most prominent peak at 2.56 eV, where its cross-section for each volume is 16 μm² per μm³ and ε is 0.26 + 14i for the polarisation that absorbs most. By 5 eV that cross-section has risen further, to 44. The sphere's plasmon needs ε₁ near −3.5 and a small ε₂.", "From 3.27 eV to 3.84 eV, ε₁ is negative for one polarisation and positive for another, and that is the widest of several such stretches. But to count as hyperbolic it has to be larger in size than ε₂ in both, and no such range is 0.05 eV wide. Within that stretch it comes nearest at 3.60 eV, where ε is 1.1 + 15i across c and −2.4 + 16i along c.", "The remaining notes are on the crystal's structure and ground state.", "DFT often gives a metal weak moments that the real one lacks, so this one's may not be real."]}, "run_times": {"this_property": ["r²SCAN single point with independent-particle optics (9 atoms, 832 k-points, 103 bands, k·p interpolation between the k-points, spin-polarised): 2.6 min on 4 vCPUs (Intel Xeon)."]}}